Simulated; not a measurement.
{"formula": "RbK(OH)Br", "space_group": "P2_1/m", "property": "effective masses", "method": {"name": "r²SCAN+rVV10 without spin–orbit coupling or phonons, as the bare bands' conductivity masses, averaged over each edge's carriers at 300 K", "program": "The DFT code and BoltzTraP2 26.3.1", "known_error": "We have no test on bands as narrow as its holes', whose masses depend strongly on the functional, and whose real carriers often hop as small polarons, while in our tests the electrons' masses of 12 semiconductors were 8% off HSE06's."}, "notes": ["A carrier's mass is the harmonic mean over directions.", "The distance to the next band is the least at one k-point, among the states within 0.1 eV of the edge.", "Values are capped at 50 mₑ. A heavier mass is only rough, and the interpolation's noise can make it far too light.", "The remaining notes are on the crystal's structure and ground state.", "The gap in r²SCAN+rVV10 is typically 20 to 30% too narrow, by our tests."], "values": {"electron_mass_mₑ": 0.42, "electron_masses_by_direction_mₑ": {"at 8° from a": 0.4, "along b": 0.42, "at 8° from the normal to the ab plane": 0.43}, "electron_density_of_states_mass_mₑ": 0.41, "effective_density_of_conduction_states_at_300_K_per_cm3": 6.6e+18, "conduction_bottom_at": "Γ", "distance_to_the_next_conduction_band_eV": 1.58, "hole_mass_mₑ": 20, "hole_masses_by_direction_mₑ": {"along b": 8.1, "at 2° from c": "over 50", "at 2° from the normal to the bc plane": "over 50"}, "hole_density_of_states_mass_mₑ": 26, "effective_density_of_valence_states_at_300_K_per_cm3": 3.3e+21, "valence_top_at": "Γ", "distance_to_the_next_valence_band_eV": 0.0}, "structure": {"cell": {"a": 6.77, "b": 4.321, "c": 8.61, "beta": 108.61}, "sites": [["Rb", "2e", 0.2082, 0.25, 0.3859], ["K", "2e", 0.2076, 0.25, 0.9676], ["O", "2e", 0.8126, 0.25, 0.8358], ["H", "2e", 0.6621, 0.25, 0.8003], ["Br", "2e", 0.6723, 0.25, 0.2845]], "relaxed_in": "r²SCAN+rVV10", "starting_structure": "a calculated one from the Open Quantum Materials Database"}, "ground_state": {"method": "r²SCAN+rVV10", "program": "dft", "energy_above_hull_meV_per_atom": 15, "magnetic_order": "none"}, "notes_on_the_results": {"notes": ["Holes, whose edge lies at Γ: 8.05 mₑ along b, 54 at 2° from c and 110 at 2° from the normal to the bc plane, with a harmonic mean of 19.8. Their density-of-states mass, with all bands and valleys, is 26.1 mₑ. At the edge's own wavevector, the next band lies 0.13 eV lower. Among the states within 0.1 eV of the edge, that vertical distance falls to zero."]}, "run_times": {"this_property": ["r²SCAN+rVV10 single point with band energies, 5 runs (10 atoms, 36 k-points): from 4 s (bands at 110 k-points) to 18 s (bands at 320 k-points) on 16 vCPUs, summing to 55 s.", "BoltzTraP2, band interpolation and Boltzmann transport (10 atoms, 5 bands, 412 irreducible k-points): 6 s on 4 vCPUs (AMD EPYC).", "Together these used 15 vCPU-minutes."]}}